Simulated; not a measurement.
{"formula": "SrAg2SiSe3S", "space_group": "P1", "property": "dielectric response", "method": {"name": "r²SCAN perturbation theory for the field, and r²SCAN+rVV10 finite displacements for the vibrations, at 0 K", "program": "dft", "known_error": "In our tests against measurements, in r²SCAN, electronic permittivities over 5, in transition metals' compounds, were typically 16% too high (12 crystals), and static ones under 20 in those compounds were 13% off (10, mostly measured at room temperature)."}, "notes": ["In our tests on crystals that have gaps under 1.5 eV and no Pb or Bi, the electronic permittivity was up to 40% off.", "The indices and the reflectance, at normal incidence, hold well below the gap and above the vibrations, and the polarisability is by Clausius and Mossotti's relation. A single permittivity is a mean over directions, and the single index and the reflectance follow from the mean electronic permittivity. The principal indices are listed lowest first, and the birefringence is their spread.", "Tensors have x along a and y in the plane of a and b, and a Born tensor is that of the atom at its site's listed position, with a row for each direction of the field. An element's sites are numbered in the structure's order.", "The listed frequencies are harmonic, at Γ and transverse, with each degenerate set given once. Stability away from Γ wasn't calculated.", "The static permittivity is for a cell that keeps its shape, so it leaves out any part from a piezoelectric strain.", "The remaining notes are on the crystal's structure and ground state.", "r²SCAN+rVV10 puts Cu's and Ag's filled d levels too high, so such a compound's gap is typically 0.6 to 1.1 eV too narrow, and can close."], "caution": "Some of these results are doubtful; see the notes after them.", "structure": {"cell": {"a": 6.233, "b": 6.305, "c": 6.322, "alpha": 104, "beta": 111.96, "gamma": 112.37}, "sites": [["Ag", "1a", 0, 0, 0], ["Ag", "1a", -0.0006, 0.4004, 0.3718], ["Sr", "1a", 0.4974, 0.1866, 0.6751], ["Si", "1a", 0.511, 0.6871, 0.1769], ["Se", "1a", 0.1223, 0.3383, 0.8258], ["Se", "1a", 0.4977, 0.0355, 0.1466], ["Se", "1a", 0.5112, 0.6632, 0.5309], ["S", "1a", 0.8655, 0.7065, 0.1944]], "relaxed_in": "r²SCAN+rVV10", "starting_structure": "a calculated one from the Open Quantum Materials Database"}, "values": {"static_permittivity": 12.7, "electronic_permittivity": 6.57, "ionic_permittivity": 6.15, "refractive_index": 2.56, "principal_refractive_indices": [2.417, 2.589, 2.678], "birefringence": 0.262, "reflectance_below_the_gap": 0.193, "electronic_polarisability_Å3_per_formula_unit": 29.6, "static_permittivity_tensor": [[11.9, 0.5, 1.9], [0.5, 12.3, -0.4], [1.9, -0.4, 13.9]], "electronic_permittivity_tensor": [[6.45, 0.47, 0.34], [0.47, 6.87, -0.24], [0.34, -0.24, 6.4]], "born_charges_e": [{"site": "Ag1", "mean": 1.18, "tensor": [[1.26, 0.27, 0.26], [0.18, 1.23, -0.09], [0.35, -0.04, 1.04]]}, {"site": "Ag2", "mean": 1.08, "tensor": [[0.99, 0.14, 0.3], [0.28, 1.23, -0.3], [0.23, -0.35, 1.03]]}, {"site": "Sr", "mean": 2.7, "tensor": [[2.75, -0.23, -0.12], [-0.21, 2.55, 0], [-0.12, 0.01, 2.8]]}, {"site": "Si", "mean": 2.72, "tensor": [[2.73, 0.14, -0.21], [0.1, 2.84, 0.09], [-0.19, 0.09, 2.58]]}, {"site": "Se1", "mean": -1.91, "tensor": [[-1.91, -0.28, -0.32], [-0.36, -1.65, -0.39], [-0.23, -0.13, -2.17]]}, {"site": "Se2", "mean": -1.86, "tensor": [[-1.66, 0.05, 0.11], [0.29, -2.35, 0.38], [0.04, 0.24, -1.57]]}, {"site": "Se3", "mean": -1.85, "tensor": [[-1.33, -0.15, 0.26], [-0.1, -2.09, 0.45], [0.12, 0.28, -2.14]]}, {"site": "S", "mean": -2.06, "tensor": [[-2.83, 0.06, -0.28], [-0.17, -1.77, -0.15], [-0.2, -0.09, -1.58]]}], "infrared_active_frequencies_cm-1": [42, 44, 48, 59, 64, 84, 93, 104, 120, 121, 133, 154, 157, 164, 185, 202, 255, 268, 403, 411, 498], "permittivity_that_each_adds": [0.27, 0.18, 0.19, 0.06, 0.41, 2.11, 0.2, 0.79, 0.34, 0.54, 0.04, 0.02, 0.01, 0.06, 0.16, 0.1, 0.11, 0.01, 0.21, 0.18, 0.18], "other_optical_frequencies_cm-1": [], "highest_polar_longitudinal_frequency_cm-1": 519}, "ground_state": {"method": "r²SCAN+rVV10", "program": "dft", "energy_above_hull_meV_per_atom": 17, "magnetic_order": "none"}, "notes_on_the_results": {"notes": ["The least direct gap is only 1.02 eV in r²SCAN+rVV10, whose gaps are usually too narrow, so the electronic permittivity and the figures that grow with it may be too large. In our tests r²SCAN's ε∞ was 7% above measurement in GaAs, but 29% in Cu₂O, whose band edge has d states.", "Of the 6.15 that the ions add to the mean permittivity, 2.11 comes from the vibration at 84 cm⁻¹ (kinetic energy 37% Sr, 27% Ag and 27% Se), 0.79 from that at 104 cm⁻¹ (46% Se and 40% Sr) and 0.54 from that at 121 cm⁻¹ (50% Se and 44% Sr). The lowest vibration that adds 0.1 or more is at 42 cm⁻¹ (36% Ag, 35% Se and 28% Sr), and adds 0.27. The polar vibrations' mean frequency, weighted by what each adds and taken over inverse squares, is 82 cm⁻¹.", "The lowest optical vibration's kinetic energy is 36% Ag, 35% Se and 28% Sr, and the highest one's 60% Si and 39% S."]}, "run_times": {"this_property": ["r²SCAN+rVV10 finite-difference Γ-point phonons with their ground state (8 atoms, 5×5×5 k-mesh): 3.3 min on 16 vCPUs (AMD EPYC).", "r²SCAN DFPT permittivity and Born charges with their ground state (8 atoms, 5×5×5 k-mesh, further k-points of its own for the field's response): 65 s on 16 vCPUs (AMD EPYC).", "Together these used 71 vCPU-minutes."]}}